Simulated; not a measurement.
{"material": "amorphous Ga₃₀As₆Te₆₄", "nominal_atomic_percent": {"As": 6.0, "Ga": 30.0, "Te": 64.0}, "how_its_cells_were_made": "A learned potential (a NEP) cooled 6 melts of about 100 atoms (starting temperature 1200 K) at 0.7 K/ps, under 0.3 GPa, and another, PET-MAD, annealed them. VASP, in r²SCAN+rVV10 without spin, then relaxed each glass's atoms and volume at 0 K. The melts were cooled under a load, which was chosen to bring six trial glasses near their measured densities. So fast a quench leaves more disorder than a real glass has, and the composition may really crystallise or unmix.", "cell": "Number 6 of 6. One cell's values scatter about the glass's.", "atoms_in_the_cell": {"As": 6, "Ga": 30, "Te": 64}, "structure": {"method": "A learned potential's quench, last relaxed in r²SCAN+rVV10 by our DFT code.", "cubic_cell_side_angstrom": 14.877, "positions_angstrom": {"As": [[7.41, 8.34, 9.76], [14.27, 12.85, 7.05], [0.27, 4.4, 10.74], [0.63, 0.83, 9.2], [4.48, 2.41, 6.31], [0.7, 13.21, 9.09]], "Ga": [[3.62, 11.9, 4.63], [10.14, 8.27, 1.82], [8.85, 12.76, 5.02], [7.61, 2.94, 0.66], [8.94, 0.53, 12.74], [1.79, 4.43, 4.5], [9.74, 6.32, 5.03], [11.18, 10.64, 7.14], [6.53, 2.21, 11.15], [6.0, 13.21, 7.23], [0.77, 7.93, 12.75], [12.15, 12.56, 3.89], [13.26, 9.71, 11.1], [2.73, 13.25, 7.7], [0.1, 2.97, 0.93], [5.2, 5.22, 9.56], [9.96, 10.22, 12.46], [1.72, 0.39, 14.51], [6.37, 9.48, 11.74], [11.69, 2.05, 10.07], [12.07, 5.09, 8.42], [5.85, 13.19, 10.41], [3.35, 6.27, 6.73], [1.42, 12.07, 12.74], [3.42, 7.88, 3.29], [1.14, 12.15, 1.85], [9.39, 14.61, 1.61], [3.89, 9.44, 14.62], [5.99, 4.91, 3.38], [13.25, 5.0, 12.15]], "Te": [[4.57, 14.85, 8.74], [12.51, 9.25, 1.92], [6.16, 5.07, 0.83], [9.93, 8.29, 10.64], [4.43, 11.07, 10.81], [8.38, 4.02, 4.39], [4.93, 7.73, 13.02], [14.21, 1.25, 6.88], [6.75, 14.29, 5.03], [2.5, 2.82, 0.05], [3.16, 13.67, 1.19], [13.75, 0.94, 11.14], [8.59, 8.38, 3.91], [6.36, 14.75, 12.46], [5.38, 9.26, 1.88], [8.41, 3.1, 13.0], [6.94, 0.61, 1.52], [10.95, 1.14, 3.19], [4.05, 3.09, 3.72], [13.55, 6.63, 2.58], [14.45, 3.61, 3.4], [3.94, 11.91, 13.68], [6.34, 4.04, 7.3], [5.84, 11.71, 3.19], [11.97, 11.74, 12.02], [9.77, 12.09, 2.63], [9.81, 0.22, 10.29], [14.02, 0.4, 0.57], [1.76, 10.32, 3.64], [4.28, 11.11, 7.09], [10.34, 6.15, 0.27], [7.71, 11.29, 13.15], [3.9, 7.37, 8.96], [13.02, 7.63, 12.83], [1.01, 10.01, 11.0], [8.83, 8.53, 14.37], [12.19, 8.84, 8.8], [7.95, 2.01, 8.9], [2.5, 14.22, 5.25], [2.0, 5.8, 12.07], [11.0, 14.28, 5.7], [1.36, 8.67, 0.36], [10.56, 14.2, 14.23], [12.79, 10.1, 5.02], [9.95, 3.69, 2.03], [2.04, 14.5, 12.01], [5.34, 6.88, 5.02], [2.75, 6.33, 1.26], [11.01, 4.49, 10.82], [1.43, 7.0, 5.12], [12.88, 3.53, 14.31], [4.21, 3.26, 10.94], [8.03, 12.46, 8.8], [14.55, 5.9, 8.63], [14.72, 10.22, 7.24], [9.74, 6.07, 7.61], [14.35, 13.92, 3.07], [8.58, 10.51, 6.55], [11.82, 2.57, 7.44], [12.33, 6.35, 5.04], [7.29, 5.98, 10.86], [14.63, 11.43, 14.64], [11.91, 12.93, 8.26], [2.34, 3.77, 7.12]]}}, "density": {"method": "The volume that VASP's r²SCAN+rVV10 gave after the learned potential's quench.", "known_error": "It was about 4% under the measured density in 32 chalcogenide glasses and films.", "g_per_cm3": 5.4}, "thermal_conductivity": {"method": "Calculated by the harmonic theory of Allen and Feldman, in r²SCAN+rVV10 without spin, by our plane-wave PAW DFT code. That relaxed the cell's atoms again at its volume, to 0.003 eV/Å, and found its force constants by perturbation theory, at 420 eV and Γ. They were interpolated to 4×4×4 wavevectors. The long-ranged forces of the Born charges are left out in this cell, where the filled and empty levels at that k-point, which may be a defect's, lie within 0.5 eV, and the levels there are smeared by 0.05 eV. A mode's diffusivity sums its couplings to the others by the heat flux, and we gave that sum's delta function a Gaussian's standard deviation of 0.33 meV, which is four spacings of the lower half of the modes. The modes have Bose–Einstein statistics, and the structure is frozen at every temperature. Anharmonicity, the long free paths of sound waves, any electrons' heat and a film's interfaces are left out.", "known_error": "It usually reads low, and it failed its check on changes. For about 35 chalcogenide glasses and films at room temperature, it gave a median of about 0.75 of the measured value, and 0.6 to 1.15 for eight in ten. Most bulk selenides read about 0.7, as did Ge₂Sb₂Te₅, the best-measured film, while one laboratory's films and two Te-rich glasses mostly read high. It followed the changes among bulk Ge–Ga–Se glasses, but among like tellurides it did worse than assuming none. Other temperatures are unchecked, and many such glasses soften or crystallise below 600 K.", "at_300_k_w_per_m_k": 0.136, "along_x_y_and_z_at_300_k_w_per_m_k": [0.128, 0.134, 0.145], "by_temperature_w_per_m_k": {"100 K": 0.126, "150 K": 0.132, "200 K": 0.134, "250 K": 0.135, "300 K": 0.136, "400 K": 0.136, "500 K": 0.136, "600 K": 0.137}}, "run_times": ["r²SCAN+rVV10 relaxation, perturbation theory and Allen–Feldman sums in our DFT code (100 atoms): 4,083 s on 16 vCPUs (AMD EPYC)."]}